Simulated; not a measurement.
{"formula": "LaMg6In4", "space_group": "P-6m2", "property": "electric field gradients and quadrupole couplings", "method": {"name": "r²SCAN", "program": "dft", "known_error": "In our tests on 74 crystals, 83 quadrupole couplings of various elements lay typically 10% from the measured ones, and within 25% four times in five, though small ones can be far off."}, "notes": ["The gradients are for atoms at rest. Vzz is the tensor's principal value of largest size. A coupling is the size of eQVzz/h, for the isotope's tabulated quadrupole moment Q (Stone, IAEA, INDC(NDS)-0833, 2021). A site's number counts its element's sites in the structure's order.", "Spin–orbit coupling is left out, which can move the gradients at and beside In. In our tests it moved some heavy elements' by next to nothing, and Bi's in Bi₂Se₃ by over half."], "caution": "Some of these results are doubtful; see the notes after them.", "values": {"sites": {"La": {"Vzz_1e21_V_per_m2": -4.44, "asymmetry": 0.0, "isotope": "139La", "quadrupole_coupling_size_MHz": 22.1, "highest_NQR_line_MHz": 4.74}, "Mg1": {"Vzz_1e21_V_per_m2": 0.2, "asymmetry": 0.0, "isotope": "25Mg", "quadrupole_coupling_size_MHz": 0.96, "highest_NQR_line_MHz": 0.288}, "Mg2": {"Vzz_1e21_V_per_m2": -0.44, "asymmetry": 0.02, "isotope": "25Mg", "quadrupole_coupling_size_MHz": 2.11, "highest_NQR_line_MHz": 0.633}, "In1": {"Vzz_1e21_V_per_m2": -3.8, "asymmetry": 0.0, "Vzz_axis": "along c", "isotope": "115In", "quadrupole_coupling_size_MHz": 70.8, "highest_NQR_line_MHz": 11.8}, "In2": {"Vzz_1e21_V_per_m2": 9.39, "asymmetry": 0.01, "Vzz_axis": "at right angles to c", "isotope": "115In", "quadrupole_coupling_size_MHz": 175, "highest_NQR_line_MHz": 29.2}}}, "structure": {"cell": {"a": 8.254, "c": 4.594}, "sites": [["La", "1a", 0, 0, 0], ["Mg", "3j", 0.5342, 0.4658, 0], ["Mg", "3k", 0.2065, 0.7935, 0.5], ["In", "1c", "1/3", "2/3", 0], ["In", "3k", 0.8055, 0.1945, 0.5]], "relaxed_in": "r²SCAN", "starting_structure": "a calculated one from the Alexandria database"}, "ground_state": {"method": "r²SCAN", "program": "dft", "energy_above_hull_meV_per_atom": 41, "magnetic_order": "none"}, "notes_on_the_results": {"notes": ["By Löwdin's projections, In1's p orbital along the axis of Vzz holds 1.38 electrons, and the two across it 1.31 each on average; In2's p orbital along the axis of Vzz holds 0.84 electrons, and the two across it 1.15 each on average. These counts move charge from anions to cations, so they compare only between sites with like neighbours, and to about 0.03 electron. In our tests such counts followed large changes of a gradient, but not always those of about 10%.", "At La, Mg1 and Mg2, a coarser mesh of k-points may change the gradient by up to a quarter, or by 0.04 × 10²¹ V/m² where it is small."]}, "run_times": {"this_property": ["r²SCAN single point with electric field gradients (11 atoms, 896 k-points): 17 s on 16 vCPUs (AMD EPYC).", "r²SCAN single point with electric field gradients (11 atoms, 396 k-points): 26 s on 4 vCPUs (AMD EPYC).", "r²SCAN single point (11 atoms, 396 k-points): 37 s on 4 vCPUs (AMD EPYC).", "Together these used 8.7 vCPU-minutes."]}}